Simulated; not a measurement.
{"formula": "Rh4IrPt7", "space_group": "P-3m1", "property": "plasma frequency and Fermi velocity", "method": {"name": "r²SCAN", "program": "The DFT code and BoltzTraP2 26.3.1", "known_error": "In our tests on 28 metals, its plasma frequencies missed the measured ones by 13% in the median and were mostly too high, most of all in the magnets Fe and FeSn, at 1.7 and 2.6 times the measured."}, "notes": ["BoltzTraP2 interpolated the bands from 6389 irreducible k-points. The sums over the Fermi surface are at 300 K, without spin–orbit coupling. The plasma frequency is Drude's, unscreened. All electrons are taken to have one mean free path λ, which isn't calculated. Correlations that make electrons heavier are left out."], "values": {"plasma_frequency_eV": 7.0, "rms_fermi_velocity_1e5_m_per_s": 4.05, "resistivity_times_mean_free_path_1e-16_ohm_m2": 4.63, "lowest_plasma_frequency_eV": 6.17, "highest_plasma_frequency_eV": 7.38, "resistivity_times_mean_free_path_along_best_axis_1e-16_ohm_m2": 4.1, "resistivity_times_mean_free_path_along_worst_axis_1e-16_ohm_m2": 6.23}, "structure": {"cell": {"a": 2.753, "c": 26.843}, "sites": [["Rh", "2d", "1/3", "2/3", 0.1654], ["Rh", "2d", "1/3", "2/3", 0.4177], ["Ir", "1a", 0, 0, 0], ["Pt", "1b", 0, 0, 0.5], ["Pt", "2c", 0, 0, 0.2483], ["Pt", "2d", "1/3", "2/3", 0.665], ["Pt", "2d", "1/3", "2/3", 0.9169]], "relaxed_in": "r²SCAN", "starting_structure": "a calculated one from the Alexandria database"}, "ground_state": {"method": "r²SCAN", "program": "dft", "energy_above_hull_meV_per_atom": 46, "magnetic_order": "none"}, "notes_on_the_results": {"notes": ["The plasma frequency is 7.38 eV in the ab plane and 6.17 along c, with a root mean square of 7.00. On their own k-mesh, these sums have 1.68 states per eV and atom at the Fermi level.", "The resistivity times λ is 4.10 × 10⁻¹⁶ Ω m² in the ab plane and 6.23 along c, with a harmonic mean of 4.63."]}, "run_times": {"this_property": ["r²SCAN single point with band energies, 47 runs (12 atoms, 392 k-points): from 9 s (bands at 61 k-points) to 56 s (bands at 160 k-points) on 16 vCPUs, summing to 15 min.", "BoltzTraP2, band interpolation and Boltzmann transport, 5 runs (12 atoms, 31 bands): from 9 s (61 irreducible k-points) to 60 s (2,677 irreducible k-points) on 4 vCPUs (Intel Xeon), summing to 1.9 min.", "BoltzTraP2, band interpolation and Boltzmann transport (12 atoms, 31 bands, 6,389 irreducible k-points): 3.4 min on 32 vCPUs (AMD EPYC).", "Together these used 5.9 vCPU-hours."]}}